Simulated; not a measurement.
{"formula": "C16H10ClN3O2Zn", "space_group": "P2_1/m", "property": "orbital make-up of the electronic states", "method": {"name": "r²SCAN+rVV10, with Löwdin's projections of the states", "program": "our DFT code", "known_error": "In our tests on 61 crystals, our DFT code and VASP agreed within 0.05 eV on a centre and 1 point on a share nine times in ten, but another choice of orbitals often changes a share by 10 to 60% of itself, and typically moves a centre by 0.1 eV, or by 0.3 for an early metal's d and 0.7 for a metal's p."}, "notes": ["Our DFT code projects the states on free atoms' orbitals, made orthogonal by Löwdin's method, and our own script averages over energy, so counts and shares are approximate.", "A shell's centre is the mean energy of the middle 80% of its filled states, over all its element's atoms, and its marks are the means around their 10% and 90% points. Its count includes its share of the bonds, so a formally empty shell has one too.", "In our tests against measurement (in arXiv:1505.05245 and arXiv:2007.11150), r²SCAN put the d states of Zn and Cd 1.6 to 3.2 eV too high.", "Energies are from the valence-band top, and states are counted down to −12 eV, or −17 for Zn 3d. A shell may have gaps between its marks, so its centre is a mean and needn't be a level. Weight in a distant band can pull a mark far out, and the centre too.", "The shares of the highest filled and the lowest empty state are means over any states that are degenerate with them. Those within 0.3 eV can differ, since a flatter band nearby can outweigh that state.", "The rest of the states lies in shells that aren't named, such as most elements' outer s, or in no orbital, as between the atoms. Most metals' empty p shells aren't projected on, so their neighbours' counts and shares take in part of that weight.", "The remaining notes are on the crystal's structure and ground state.", "The gap in r²SCAN+rVV10 is typically 20 to 30% too narrow, by our tests."], "caution": "Some of these results are doubtful; see the notes after them.", "values": {"filled_shells": {"Zn 3d": {"electrons_per_atom": 10.0, "centre_eV": -4.83, "lower_mark_eV": -5.6, "upper_mark_eV": -3.4}, "C 2p": {"electrons_per_atom": 2.7, "centre_eV": -5.1, "lower_mark_eV": -10.1, "upper_mark_eV": -1.3}, "O 2p": {"electrons_per_atom": 4.8, "centre_eV": -3.05, "lower_mark_eV": -6.8, "upper_mark_eV": -0.5}, "N 2p": {"electrons_per_atom": 3.6, "centre_eV": -4.27, "lower_mark_eV": -9.7, "upper_mark_eV": -0.8}, "H 1s": {"electrons_per_atom": 0.7, "centre_eV": -6.0, "lower_mark_eV": -10.2, "upper_mark_eV": -3.2}, "Cl 3p": {"electrons_per_atom": 5.7, "centre_eV": -1.11, "lower_mark_eV": -3.2, "upper_mark_eV": -0.7}}, "shares_within_0.3_eV_of_the_valence_band_top_percent": {"C 2p": 88, "O 2p": 5, "Cl 3p": 4, "N 2p": 2, "the rest": 1}, "shares_within_0.3_eV_of_the_conduction_band_bottom_percent": {"C 2p": 68, "N 2p": 22, "O 2p": 6, "the rest": 4}, "shares_of_the_highest_filled_state_percent": {"C 2p": 93, "Cl 3p": 3, "N 2p": 3, "the rest": 1}, "shares_of_the_lowest_empty_state_percent": {"C 2p": 63, "N 2p": 24, "O 2p": 7, "the rest": 4}}, "structure": {"cell": {"a": 6.27, "b": 13.008, "c": 8.235, "beta": 102.86}, "sites": [["Zn", "2e", 0.2099, 0.25, 0.2537], ["C", "2e", 0.4534, 0.25, 0.0459], ["C", "2e", 0.6283, 0.25, 0.9487], ["C", "4f", 0.0173, 0.567, 0.2294], ["C", "4f", 0.1099, 0.029, 0.2172], ["C", "4f", 0.1167, 0.6612, 0.1786], ["C", "4f", 0.1491, 0.6106, 0.6701], ["C", "4f", 0.1708, 0.0717, 0.7062], ["C", "4f", 0.2535, 0.5183, 0.6557], ["C", "4f", 0.2865, 0.6579, 0.0939], ["O", "4f", 0.384, 0.1657, 0.0888], ["N", "2e", 0.9656, 0.25, 0.7812], ["N", "4f", 0.029, 0.1167, 0.2655], ["H", "4f", 0.2118, 0.6806, 0.6279], ["H", "4f", 0.2469, 0.1451, 0.6937], ["H", "4f", 0.2543, 0.0383, 0.1678], ["H", "4f", 0.3513, 0.5865, 0.0576], ["H", "4f", 0.398, 0.5186, 0.6041], ["Cl", "2e", 0.4614, 0.25, 0.4959]], "relaxed_in": "r²SCAN+rVV10", "starting_structure": "a measured one from the Crystallography Open Database"}, "ground_state": {"method": "r²SCAN+rVV10", "program": "our DFT code", "energy_above_hull_meV_per_atom": 216, "magnetic_order": "none"}, "notes_on_the_results": {"notes": ["What a shell has below the lowest energy that is counted, as in the 2s bands of N, O and F, is left out, so its count can be short. That limit may run through a band here, so the marks and centres of C 2p and H 1s may depend on it.", "The remaining notes are on the crystal's structure and ground state.", "Its volume ends 5% smaller than in the measured structure from which it began. The calculation leaves out thermal and zero-point expansion."]}, "run_times": {"this_property": ["Our DFT code, r²SCAN+rVV10 single point with density of states (66 atoms, 36 k-points, 315-point k-mesh for the density of states): 1.9 min on 16 vCPUs (AMD EPYC)."]}}